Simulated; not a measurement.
{"formula": "NaCdMnCl5", "space_group": "C2/c", "property": "magnetic ground state among collinear orders", "method": {"name": "r²SCAN+U+rVV10 (U = 1.7 eV on Mn)", "program": "dft", "known_error": "On oxides and halides with a U in our tests, it told rightly whether a magnet has a net moment or is an antiferromagnet in 158 of 184, missed measured ordered moments by 0.3 μB on average, and gave an order to 10 of 11 that really have none. Its competing phases and elements may have used any of our builds. Put on one zero, their energies agreed within 0.13 meV per atom in nine of ten, but about one magnetic run in fifty ended in another state."}, "notes": ["The moments are spins alone, and a site's is that within a sphere whose radius is about 0.4 of its atom's shortest bond.", "In our tests on five chlorides and bromides, the gap in r²SCAN with a U was up to 1.5 eV too narrow."], "caution": "Some of these results are doubtful; see the notes after them.", "structure": {"cell": {"a": 8.357, "b": 11.44, "c": 9.212, "beta": 112.01}, "sites": [["Na", "4e", 0, 0.3511, 0.25], ["Cd", "4a", 0, 0, 0], ["Mn", "4e", 0, 0.6846, 0.25], ["Cl", "4e", 0, 0.0995, 0.25], ["Cl", "8f", 0.1487, 0.1957, 0.6346], ["Cl", "8f", 0.1739, 0.4398, 0.9531]], "relaxed_in": "r²SCAN+U+rVV10 (U = 1.7 eV on Mn)", "starting_structure": "a calculated one from the Alexandria database"}, "values": {"magnetic_order": "antiferromagnetic", "kind_of_order_is_decided_in_this_method": true, "net_moment_μB_per_formula_unit": 0.0, "site_moments_μB": {"Mn": [4.32, -4.32]}, "list_of_orders": [{"order": "the ground state's order (spins opposed in all of the Mn–Mn pairs at 5.15 Å and none at 6.25 Å)", "energy_meV_per_magnetic_atom": -1.0}, {"order": "spins opposed in half of the Mn–Mn pairs at 5.15 Å and half at 6.25 Å", "energy_meV_per_magnetic_atom": -0.9}, {"order": "spins opposed in none of the Mn–Mn pairs at 5.15 Å and all at 6.25 Å", "energy_meV_per_magnetic_atom": -0.8}, {"order": "spins opposed in all of the Mn–Mn pairs at 5.15 Å and half at 6.25 Å", "energy_meV_per_magnetic_atom": -0.6}, {"order": "parallel spins", "energy_meV_per_magnetic_atom": 0}]}, "ground_state": {"method": "r²SCAN+U+rVV10", "program": "dft", "energy_above_hull_meV_per_atom": 69}, "notes_on_the_results": {"notes": ["By their coarse meshes of k-points, the list's energies can be several meV off.", "Spins are opposed in all of the Mn–Mn pairs at 5.15 Å and in none at 6.25 Å. The spins form alternating (100) layers, 3.9 Å apart.", "This is the lowest state found from ten collinear starts. The list's distances and energies, per Mn, are from rougher runs with fewer k-points, on the structure relaxed from parallel spins. With the full k-points, and relaxed only where that promised a gain, this state lies 1.0 meV per Mn below parallel spins. Relaxing this order promised next to no gain, so its structure is the one to which the parallel start relaxed. The list leaves out further states, from −0.5 up."]}}